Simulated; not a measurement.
{"formula": "Li3Mg2AuO6", "space_group": "C2/m", "property": "refractive index and optical absorption", "method": {"name": "r²SCAN by independent particles, moved to HSE06's gap, without excitons, local fields, phonons or spin–orbit coupling", "program": "dft", "known_error": "In our tests on 54 crystals with direct gaps over 1.2 eV, it missed the refractive index measured below the gap by 3% on average, while Abbe numbers were about a quarter too high, and absorption near the edge was often only half the measured."}, "notes": ["If p, d or f levels of Au form a band edge, spin–orbit coupling mixes them, which can brighten a weak or forbidden transition, though not one that parity forbids.", "If this gap lies between the filled and the empty d levels of Au, excitations within that shell can absorb light far below it.", "The onsets share the error of HSE06's gap. In our one test on a compound with trivalent Cu, Ag or Au, the mixed-valent AgO, HSE06's gap was a few tenths of an eV narrower than the measured one, though it often overstates other metals' gaps between d levels.", "Coordinates of k are in the reciprocal axes of the conventional cell.", "The remaining notes are on the crystal's structure and ground state.", "In our tests on compounds of Rh, Ir, Pd, Pt or Au with oxygen or a halogen, the gap in r²SCAN was typically 30 to 50% narrower than HSE06's, which may itself be too wide."], "structure": {"cell": {"a": 5.169, "b": 8.963, "c": 5.141, "beta": 109.4}, "sites": [["Li", "2a", 0, 0, 0], ["Li", "4g", 0, 0.3432, 0], ["Mg", "4h", 0, 0.1671, 0.5], ["Au", "2d", 0, 0.5, 0.5], ["O", "4i", 0.2531, 0, 0.7308], ["O", "8j", 0.238, 0.3389, 0.7335]], "relaxed_in": "r²SCAN", "starting_structure": "a calculated one from the Alexandria database"}, "values": {"refractive_index_at_long_wavelengths": 2.15, "electronic_permittivity": 4.62, "refractive_index_at_589_nm": 2.25, "refractive_index_at_589_nm_by_polarisation": {"perpendicular to the ab plane": 2.17, "along a": 2.29, "along b": 2.3}, "birefringence_at_long_wavelengths": 0.101, "birefringence_at_589_nm": 0.123, "abbe_number": 15, "onset_of_direct_absorption_at_1_per_μm_eV": 3.92, "onset_above_band_gap_eV": 0.35, "onset_of_direct_absorption_at_10_per_μm_eV": 4.07, "direct_absorption_at_589_nm_per_μm": 0, "efficiency_of_an_ideal_solar_cell_0.5_μm_thick_by_direct_absorption_percent": 0.1}, "ground_state": {"method": "r²SCAN", "program": "dft", "energy_above_hull_meV_per_atom": 0, "magnetic_order": "none"}, "notes_on_the_results": {"notes": ["Every transition is moved up by 1.27 eV, which makes the least direct gap 3.77 eV, as in HSE06. The band gap in HSE06 is 3.57 eV, and without phonons nothing is absorbed between the two.", "The transition across r²SCAN's least direct gap, at the zone-boundary point k = (0, 1, 0.5), is forbidden or nearly so: its Kane energy 2|p|²/m is under 0.01 eV. The first transition at that point whose mean Kane energy is 1 eV or more lies 1.21 eV higher.", "The polarisations' onsets lie close together: their spread, from where one reaches 1 per μm to where all do, is 0.04 eV.", "Up to 11 eV, the mean ε₂, smoothed by 0.1 eV, has peaks of 8.3 at 5.2 eV and 5.1 at 6.8 eV.", "Spin–orbit coupling, which is left out, widens the band gap by 0.05 eV, but hardly changes the least direct one.", "In hindsight, the test on AgO probably shows no error of HSE06's."]}, "run_times": {"this_property": ["HSE06 single point with band energies (12 atoms, 100 k-points, bands at 7 k-points): 17 s on 16 vCPUs (Intel Xeon).", "r²SCAN single point with independent-particle optics (12 atoms, 160 k-points, 80-point k-mesh for the optics, 71 bands, k·p interpolation between the k-points): 62 s on 4 vCPUs (Intel Xeon).", "r²SCAN single point with independent-particle optics (12 atoms, 160 k-points, 1 k-point for the optics, 18 empty bands): 17 s on 4 vCPUs (Intel Xeon).", "Together these used 9.8 vCPU-minutes."]}}